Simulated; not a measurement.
{"formula": "Ba2RhTiO6", "space_group": "Fm-3m", "property": "electric field gradients and quadrupole couplings", "method": {"name": "r²SCAN", "program": "dft", "known_error": "In our tests on 74 crystals, none a known magnet or with a U, 83 quadrupole couplings lay typically 10% from the measured ones, but small ones can be far off, and in four salts with nearly degenerate d orbitals Fe's Mössbauer splittings were mostly 1.6 to 3 times too large."}, "notes": ["The gradients are for atoms at rest. Vzz is the tensor's principal value of largest size. A coupling is the size of eQVzz/h, for the isotope's tabulated quadrupole moment Q (Stone, IAEA, INDC(NDS)-0833, 2021).", "The gradients are those of the magnetic state, whose order, uneven filling of the orbitals or slight distortion can give a site a gradient or an asymmetry that the structure's symmetry forbids. Where it makes a site's atoms differ, the largest is given. An NQR line leaves out the hyperfine field of that order, which would split it.", "The remaining notes are on the crystal's structure and ground state.", "Without a U, r²SCAN can turn an insulating oxide or halide with moments into a metal.", "r²SCAN can give a metal moments that are too large, or that the real one lacks, and can choose the wrong order."], "caution": "The crystal's structure or ground state is in some doubt; see the notes after the results.", "structure": {"cell": {"a": 7.989}, "sites": [["Ba", "8c", 0.25, 0.25, 0.25], ["Rh", "4a", 0, 0, 0], ["Ti", "4b", 0.5, 0.5, 0.5], ["O", "24e", 0.2526, 0, 0]], "relaxed_in": "r²SCAN", "starting_structure": "a calculated one from the Alexandria database"}, "values": {"sites": {"Ba": {"Vzz_1e21_V_per_m2": 0.0}, "Rh": {"Vzz_1e21_V_per_m2": 0.0}, "Ti": {"Vzz_1e21_V_per_m2": 0.0}, "O": {"Vzz_1e21_V_per_m2": 9.35, "asymmetry": 0.0, "Vzz_axis": "along ⟨100⟩ (along its bonds to Rh and Ti)", "isotope": "17O", "quadrupole_coupling_size_MHz": 5.79, "highest_NQR_line_MHz": 1.74}}}, "ground_state": {"method": "r²SCAN", "program": "dft", "energy_above_hull_meV_per_atom": 12, "magnetic_order": "ferromagnetic"}, "notes_on_the_results": {"notes": ["Among the atoms of O, Vzz lies along 3 different directions.", "By Löwdin's projections, O's p orbital along the axis of Vzz holds 1.50 electrons, and the two across it 1.71 each on average. These counts move charge from anions to cations, so they compare only between sites with like neighbours, and to about 0.03 electron. In our tests such counts followed large changes of a gradient, but not always those of about 10%.", "The remaining notes are on the crystal's structure and ground state.", "The Rh ions lie on a symmetry axis and, by a rough count from the net moment, may have their d level partly filled. Uniform strains that split it led to no clearly lower state, but no run started from a Jahn–Teller distortion that alternates from ion to ion. So r²SCAN could have missed a gap that needs such a distortion, or an order of the orbitals or charges.", "The ground state leaves out spin–orbit coupling, which is strong on Rh, and can change or remove the moments, and with them the order and any gap."]}, "run_times": {"this_property": ["r²SCAN single point with electric field gradients (10 atoms, 15×15×15 k-mesh, spin-polarised): 16 s on 16 vCPUs (AMD EPYC).", "r²SCAN single point with electric field gradients (10 atoms, 11×11×11 k-mesh, spin-polarised): 31 s on 4 vCPUs (AMD EPYC).", "r²SCAN single point (10 atoms, 1,024 k-points, spin-polarised): 23 s on 4 vCPUs (AMD EPYC).", "Together these used 7.9 vCPU-minutes."]}}